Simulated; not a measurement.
{"formula": "AsP", "space_group": "R3m", "property": "band gap", "method": {"name": "HSE06, without phonons or spin–orbit coupling", "program": "dft", "known_error": "In our tests HSE06 closed several narrow gaps, of up to 0.3 eV, and an optical one of 0.75 eV. A zero can also be false where the real crystal has a lower symmetry."}, "caution": "The crystal's structure or ground state is in some doubt; see the notes after the results.", "structure": {"cell": {"a": 3.631, "c": 10.032}, "sites": [["As", "3a", 0, 0, 0], ["P", "3a", 0, 0, 0.4534]], "relaxed_in": "r²SCAN+rVV10", "starting_structure": "a calculated one from the Alexandria database"}, "values": {"band_gap_eV": 0.0}, "measured": ["Measured on P0.5As0.5 (alloy, Cmce): band gap 0.26 eV (absorption edge from polarised infrared reflection).", "Measured on AsP (alloy, Cmce): band gap 0.23 eV (FTIR absorption)."], "ground_state": {"method": "r²SCAN+rVV10", "program": "dft", "energy_above_hull_meV_per_atom": 71, "band_gap_eV": 0.0, "magnetic_order": "none"}, "notes_on_the_results": {"notes": ["The valence and conduction bands overlap, by at least 0.48 eV.", "The remaining notes are on the crystal's structure and ground state.", "Another structure of this formula, one from the Materials Project in space group C2/m, lies 46 meV per atom below the crystal."]}, "run_times": {"this_property": ["HSE06 single point with band energies (2 atoms, 432 k-points, bands at 8 k-points): 10 s on 16 vCPUs (Intel Xeon)."]}}